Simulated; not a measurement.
{"formula": "Ag3Sc3HfSe8", "space_group": "R-3m", "property": "relaxed structure and formation energy", "method": {"name": "r²SCAN", "program": "dft", "known_error": "On compounds other than oxides and halides in our tests, it missed measured formation enthalpies by 0.06 eV per atom and volumes by 1.6% on average. Its competing phases and elements may have used any of our builds. Put on one zero, their energies agreed within 0.13 meV per atom in nine of ten, but about one magnetic run in fifty ended in another state."}, "notes": ["A learned potential took the relaxation's first steps, and DFT finished it. No distortion of lower symmetry was looked for, except any that an order of spins or orbitals brings, so the crystal may be unstable against one.", "The values with spin–orbit coupling rest on a further run, with no atom moved. All the others leave it out.", "The hull is built from a list of measured and predicted phases of these elements, in the same method. Most of those were relaxed by a learned potential and then loosely by DFT, which in a few left the potential's cell as it was.", "In our tests the cohesive energies of 22 transition metals missed by 0.4 eV per atom on average, and a compound carries its elements' errors in proportion.", "A label such as Se1 counts that element's sites, in the structure's order.", "Our list of phases has no other structure of this formula, so none was compared.", "r²SCAN puts Cu's and Ag's filled d levels too high, so such a compound's gap is typically 0.6 to 1.1 eV too narrow, and can close.", "With spin–orbit coupling a gap in r²SCAN is usually too narrow, so it needn't be nearer the real one than the gap without."], "values": {"formation_energy_eV_per_atom": -1.302, "energy_above_hull_meV_per_atom": 33, "cohesive_energy_eV_per_atom": 4.45, "band_gap_eV": 1.17, "gap_is_direct": false, "least_direct_gap_eV": 1.26, "density_g_per_cm3": 6.03, "volume_Å3_per_atom": 23.28, "magnetic_order": "none", "formation_energy_with_spin_orbit_eV_per_atom": -1.299, "band_gap_with_spin_orbit_eV": 1.04, "least_direct_gap_with_spin_orbit_eV": 1.14, "dimensions_of_bonding": 3, "is_polar": false, "nearest_neighbours_Å": {"Hf–Se": 2.69, "Sc–Se": 2.72, "Ag–Se": 2.88}, "neighbours": {"Ag": "6 Se at 2.88 Å [AgSe₆ octahedron, angles 84 to 96°]", "Sc": "6 Se at 2.72 Å [ScSe₆ octahedron]", "Hf": "6 Se at 2.69 Å [HfSe₆ octahedron]", "Se1": "3 Sc at 2.72 Å and 3 Ag at 2.88 Å", "Se2": "1 Hf at 2.69 Å, 2 Sc at 2.72 Å and 2 Ag at 2.88 Å"}, "shortest_distances_of_other_pairs_Å": {"Ag–Ag": 3.89, "Sc–Sc": 3.89, "Sc–Hf": 3.89}, "lowest_mixture_of_other_formulas": [{"formula": "AgScSe2", "space_group": "P-3m1", "share_of_atoms": 0.8, "formation_energy_eV_per_atom": -1.281, "structure_is_from": "the Materials Project"}, {"formula": "HfSe2", "space_group": "P-3m1", "share_of_atoms": 0.2, "formation_energy_eV_per_atom": -1.554, "structure_is_from": "the Materials Project"}], "energy_above_that_mixture_meV_per_atom": 33}, "structure": {"cell": {"a": 7.788, "c": 19.949}, "sites": [["Ag", "9d", 0.5, 0, 0.5], ["Sc", "9e", 0.5, 0, 0], ["Hf", "3a", 0, 0, 0], ["Se", "6c", 0, 0, 0.2566], ["Se", "18h", 0.1651, 0.8349, 0.076]], "relaxed_in": "r²SCAN", "before_relaxation": {"source": "a calculated one from the Alexandria database", "space_group": "R-3m", "cell": {"a": 7.808, "c": 20.129}, "sites": [["Ag", "9d", 0.5, 0, 0.5], ["Sc", "9e", 0.5, 0, 0], ["Hf", "3a", 0, 0, 0], ["Se", "6c", 0, 0, 0.2565], ["Se", "18h", 0.1651, 0.8349, 0.0759]]}}, "notes_on_the_results": {"notes": ["Through its 6 Se, Ag shares edges with 4 Ag, 4 Sc and 2 Hf, and corners with 6 Sc. Through its 6 Se, Sc shares edges with 4 Ag, 4 Sc and 2 Hf, and corners with 6 Ag. Through its 6 Se, Hf shares edges with 6 Ag and 6 Sc.", "The formation energy is relative to fcc Ag, hcp Sc (ferromagnetic in r²SCAN, unlike the real metal; the moments lower that metal by about 40 meV per Sc atom), hcp Hf and trigonal Se.", "No moments survive from a start with parallel spins.", "The band gap is indirect, from the zone-boundary point k = (0, 0, 1.5) to Γ. The least direct gap lies at the zone-boundary point k = (0, 0, 1.5). Here k is in the reciprocal axes of the conventional cell."]}, "run_times": {"relaxation_and_ground_state": ["The learned potential PET-MAD, first guess at the structure, which DFT may not use (15 atoms): 12 s on 4 vCPUs (AMD EPYC).", "r²SCAN single point, 3 runs (15 atoms): from 10 s (16 k-points) to 18 s (5×5×5 k-mesh) on 4 vCPUs (AMD EPYC), summing to 45 s.", "r²SCAN relaxation (15 atoms, 3×3×3 k-mesh, 4 steps): 17 s on 4 vCPUs (AMD EPYC).", "r²SCAN single point with band energies, 2 runs (15 atoms, 3×3×3 k-mesh): 10 s (bands at 6 k-points) and 24 s (bands at 40 k-points) on 4 vCPUs (AMD EPYC).", "r²SCAN+SOC single point with band energies, 2 runs (15 atoms, 16 k-points): 13 s (bands at 9 k-points) and 14 s (with a search for the band edges over many further k-points) on 16 vCPUs (AMD EPYC).", "Together these used 14 vCPU-minutes."]}}